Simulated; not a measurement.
{"property": "binding energies and charge levels of a defect pair", "host": "diamond", "formula": "C", "space_group": "Fd-3m", "defect": "Ge on a site of C next to a vacancy of C", "symbol": "Ge_C–v_C", "method": "The defects' values and the gaps are calculated by DFT, and not measured. The main ones are the hybrid HSE06's, with r²SCAN's beside them where those were obtained. The program is the DFT code, a plane-wave PAW code, at 420 eV, with one mean-value k-point in each supercell. In every functional the cell is held at r²SCAN's lattice, and the host's sites and the distances between them are r²SCAN's. At each charge r²SCAN relaxed many starts in the small cell (sites, bonds made or broken, spins and random moves), and the best of those in the main cell. HSE06 then relaxed the best few at the charges that might be stable, with further starts where a carrier might settle on one atom. In the main cell the lowest states' energies add r²SCAN's change from that k-point to a 2×2×2 mesh. Charged cells have Kumagai and Oba's correction (Phys. Rev. B 89, 195205), by our own code, with the static permittivity. Band edges are the perfect crystal's in the same functional, a hybrid's from a coarse mesh plus r²SCAN's change to a fine one, and they aren't shifted to the measured gap. As a check of the size, r²SCAN's lowest structures were relaxed again in the large cell. There is no spin–orbit coupling, dispersion term or vibrational energy. Each run's spin is collinear and fixed. Open shells with no net spin were tried only on dangling bonds in a covalent crystal, or where some moments had turned over by themselves. Holes on separate anions were mostly tried only with parallel spins, so their net spin is undecided.", "known_error": "Against 60 measured levels of pairs, most of them in Si and none a deep one in an oxide, this method's HSE06 missed by 0.09 eV on average and by at most 0.42, so close levels or spins may be in the wrong order, and 14 of the 60 came out metastable or at or beyond a band's edge. Against 18 measured binding energies HSE06 missed by 0.21 eV on average and by at most 0.74, nearly always binding too strongly. Other functionals' values weren't checked against measurements. Levels in wide-gap oxides and nitrides are probably less sure, since they move with the share of exact exchange. The large cell moved about 95% of r²SCAN's levels and bindings by 0.09 eV or less, though it tends to move a layered host's further. Searching 61 defects again, with three times the random moves, found a lower state in HSE06 for 5 of them, by 0.2 to 0.5 eV, and at 7 of 183 stable charges.", "definitions": "The two parts are nearest neighbours of their kinds of site, and an interstitial lies beside its partner or on an atom beside it. A binding energy is the separate parts' energy less the pair's, so it's positive where they attract. At a fixed charge the parts share it in the cheapest way that their counted states allow, which may leave a hole (h⁺) or an electron (e⁻) to the crystal. At a given Fermi level each has its own stable charge, and electrons come and go at that level. A neutral defect is the lowest of its neutral state and its charged ones with their carriers given to the crystal, at the band's edge or self-trapped. Each charge has the lowest sites, shape and spin that were found for it, so a level may join states on unlike sites. Levels are thermodynamic. Stable charges, structures and unlabelled values are HSE06's. A level at or just beyond an edge is of a localised state, and may lie inside the real gap, above all where HSE06's is too narrow. Another functional's values are for the same charges, from its own valence band, and may lie outside its own gap. They're left out where no such state was obtained in it, or its lowest isn't counted. A state isn't counted if a carrier has over 30% of its weight spread on the far half of the atoms, so shallow, hydrogen-like levels are missing, and such a donor or acceptor shows as charged across the gap. Nor is one in which the host breaks down at an extreme charge, by joining its anions with more holes than the parts bring or by further atoms leaving their sites, though most that have a milder charge's shape do count, as do most pairs with v_O at +2. Such states weren't searched in full. A state's energy is its cell's less the perfect cell's, with its electrons exchanged at the valence band's top and no reservoir for its atoms. Its nearest atoms are in Å from its middle. An atom's moment is the spin in its share of the cell, which can be a neighbour's dangling bond's. A small v is a vacancy.", "notes_with_values_in_HSE06_unless_they_name_another_method": ["Some of these results are doubtful; see the notes after them."], "band_gap_eV": {"HSE06": 5.3, "r2SCAN": 4.36}, "binding_energies": {"at_fixed_charge": [{"reaction": "Ge_C(0) + v_C(+1) → Ge_C–v_C(+1)", "binding_eV": {"HSE06": 5.51, "r2SCAN": 5.59, "r2SCAN_in_the_large_cell": 5.58}}, {"reaction": "Ge_C(0) + v_C(0) → Ge_C–v_C(0)", "binding_eV": {"HSE06": 5.86, "r2SCAN": 5.78, "r2SCAN_in_the_large_cell": 5.77}}, {"reaction": "Ge_C(0) + v_C(-1) → Ge_C–v_C(-1)", "binding_eV": {"HSE06": 6.18, "r2SCAN": 6.05, "r2SCAN_in_the_large_cell": 6.03}}, {"reaction": "Ge_C(0) + v_C(-2) → Ge_C–v_C(-2)", "binding_eV": {"HSE06": 8.21, "r2SCAN": 7.89, "r2SCAN_in_the_large_cell": 7.84}}], "by_fermi_level_in_HSE06": [{"fermi_level": "the valence band's top", "reaction": "Ge_C(0) + v_C(+2) + e⁻ → Ge_C–v_C(+1)", "binding_eV": {"HSE06": 5.23}}, {"fermi_level": "mid-gap", "reaction": "Ge_C(0) + v_C(-1) → Ge_C–v_C(-1)", "binding_eV": {"HSE06": 6.18}}, {"fermi_level": "the conduction band's bottom", "reaction": "Ge_C(0) + v_C(-2) → Ge_C–v_C(-2)", "binding_eV": {"HSE06": 8.21}}], "between_neutral_defects_in_HSE06": {"binding_eV": {"HSE06": 5.86}, "with_their_carriers_in_the_crystal": []}}, "stable_charges_in_HSE06": [1, 0, -1, -2], "charge_transition_levels": [{"transition": "(+1/0)", "above_valence_band_eV": {"HSE06": 0.4, "r2SCAN": 0.19, "r2SCAN_in_the_large_cell": 0.21}, "below_conduction_band_in_HSE06_eV": 4.9}, {"transition": "(0/-1)", "above_valence_band_eV": {"HSE06": 1.93, "r2SCAN": 1.52, "r2SCAN_in_the_large_cell": 1.53}, "below_conduction_band_in_HSE06_eV": 3.38}, {"transition": "(-1/-2)", "above_valence_band_eV": {"HSE06": 2.76, "r2SCAN": 2.37, "r2SCAN_in_the_large_cell": 2.39}, "below_conduction_band_in_HSE06_eV": 2.55}], "parts_alone": {"Ge_C": {"stable_charges_in_HSE06": [0], "charge_transition_levels": []}, "v_C": {"stable_charges_in_HSE06": [2, 1, 0, -1, -2], "charge_transition_levels": [{"transition": "(+2/+1)", "above_valence_band_eV": {"HSE06": 0.28, "r2SCAN": -0.13, "r2SCAN_in_the_large_cell": -0.12}, "below_conduction_band_in_HSE06_eV": 5.02}, {"transition": "(+1/0)", "above_valence_band_eV": {"HSE06": 0.75, "r2SCAN": 0.38, "r2SCAN_in_the_large_cell": 0.4}, "below_conduction_band_in_HSE06_eV": 4.55}, {"transition": "(0/-1)", "above_valence_band_eV": {"HSE06": 2.24, "r2SCAN": 1.79, "r2SCAN_in_the_large_cell": 1.8}, "below_conduction_band_in_HSE06_eV": 3.06}, {"transition": "(-1/-2)", "above_valence_band_eV": {"HSE06": 4.79, "r2SCAN": 4.21, "r2SCAN_in_the_large_cell": 4.19}, "below_conduction_band_in_HSE06_eV": 0.52}]}}, "states": [{"method": "HSE06, with r²SCAN's change to the finer mesh in its energy", "charge": 2, "stable_for_fermi_levels_eV": null, "net_spin_μB": 0, "structure": "One Ge lies about midway between a 4-fold site of C and a 4-fold site of C, both empty, with 6 C at 2.04 to 2.05 Å.", "energy_eV": {"HSE06": -3786.356}, "of_which_Kumagai_Oba_correction_eV": 1.136}, {"method": "HSE06, with r²SCAN's change to the finer mesh in its energy", "charge": 1, "stable_for_fermi_levels_eV": [0.0, 0.4], "net_spin_μB": 1, "structure": "One Ge lies about midway between a 4-fold site of C and a 4-fold site of C, both empty, with 6 C at 2.02 to 2.04 Å. Its largest moments, in μB, are 0.24 on C and 0.24 on C.", "energy_eV": {"HSE06": -3786.568}, "of_which_Kumagai_Oba_correction_eV": 0.299, "nearest_atoms": ["Ge 0.00 0.00 0.00", "C 1.37 -0.57 -1.37", "C -1.37 0.57 1.37", "C -0.57 1.39 -1.38", "C 1.38 1.39 0.57", "C -1.38 -1.39 -0.57", "C 0.57 -1.39 1.38"]}, {"method": "HSE06, with r²SCAN's change to the finer mesh in its energy", "charge": 0, "stable_for_fermi_levels_eV": [0.4, 1.93], "net_spin_μB": 2, "structure": "One Ge lies about midway between a 4-fold site of C and a 4-fold site of C, both empty, with 6 C at 2.02 to 2.03 Å. Its largest moments, in μB, are 0.25 on C, 0.25 on C, 0.24 on C, 0.24 on C, 0.24 on C and 0.24 on C.", "energy_eV": {"HSE06": -3786.167}, "of_which_Kumagai_Oba_correction_eV": 0, "nearest_atoms": ["Ge 0.00 0.00 0.00", "C -0.57 1.37 -1.37", "C 1.37 1.37 0.57", "C 1.37 -0.57 -1.37", "C -1.37 -1.37 -0.57", "C -1.37 0.57 1.37", "C 0.57 -1.37 1.37"]}, {"method": "HSE06, with r²SCAN's change to the finer mesh in its energy", "charge": -1, "stable_for_fermi_levels_eV": [1.93, 2.76], "net_spin_μB": 1, "structure": "One Ge lies about midway between a 4-fold site of C and a 4-fold site of C, both empty, with 6 C at 2.00 to 2.02 Å. Its largest moments, in μB, are 0.19 on C, 0.19 on C, 0.19 on C and 0.19 on C.", "energy_eV": {"HSE06": -3784.24}, "of_which_Kumagai_Oba_correction_eV": 0.264, "nearest_atoms": ["Ge 0.00 0.00 0.00", "C 0.57 -1.36 -1.36", "C -0.57 1.36 1.36", "C -1.38 0.57 -1.36", "C 1.38 -0.57 1.36", "C 1.38 1.36 -0.57", "C -1.38 -1.36 0.57"]}, {"method": "HSE06, with r²SCAN's change to the finer mesh in its energy", "charge": -2, "stable_for_fermi_levels_eV": [2.76, 5.3], "net_spin_μB": 0, "structure": "One Ge lies about midway between a 4-fold site of C and a 4-fold site of C, both empty, with 6 C at 2.01 Å.", "energy_eV": {"HSE06": -3781.481}, "of_which_Kumagai_Oba_correction_eV": 1.123, "nearest_atoms": ["Ge 0.00 0.00 0.00", "C 0.57 1.36 1.36", "C -1.36 1.36 -0.57", "C -1.36 -0.57 1.36", "C 1.36 0.57 -1.36", "C 1.36 -1.36 0.57", "C -0.57 -1.36 -1.36"]}], "search": {"charges_tried": [-4, -3, -2, -1, 0, 1, 2, 3, 4], "r2SCAN_relaxations_in_the_small_cell": 226, "r2SCAN_relaxations_in_the_main_cell": 12, "HSE06_relaxations": 5}, "host_crystal": {"lattice": "relaxed in r²SCAN", "primitive_cell_Å": ["0.0000 1.7800 -1.7800", "-1.7800 -1.7800 0.0000", "0.0000 1.7800 1.7800"], "atoms_Å": ["C -1.3350 0.4450 -1.3350", "C -0.4450 1.3350 1.3350"], "static_permittivity_in_r2SCAN_xx_yy_zz": [5.8, 5.8, 5.8], "supercells": {"small": {"atoms": 96, "nearest_image_Å": 8.7}, "main": {"atoms": 216, "nearest_image_Å": 10.7, "matrix": [[-3, 0, 3], [-3, 0, -3], [-3, -6, -3]], "k_point": [0.23, -0.23, -0.25]}, "large": {"atoms": 512, "nearest_image_Å": 14.2}}}, "notes_on_the_results": {"notes_with_values_in_HSE06_unless_they_name_another_method": ["v_C(0) has another spin within 0.1 eV, so its spin is undecided."]}, "run_times": ["search of many r²SCAN relaxations, four at a time, in the small cell, 13 runs (95 to 96 atoms): 168 to 730 s each on 16 vCPUs (AMD EPYC, Intel Xeon).", "r²SCAN relaxation, in the main cell, 16 runs: 29 to 161 s each on 8 vCPUs (AMD EPYC).", "HSE06 band edges, in the primitive cell (2 atoms): 8 s on 32 vCPUs (AMD EPYC).", "r²SCAN band edges, in the primitive cell, 2 runs (2 atoms): 6 to 27 s each on 32 vCPUs (AMD EPYC).", "HSE06 relaxation, in the main cell, 6 runs: 4 to 10 s each on one H100.", "r²SCAN single point, in the main cell on 2×2×2 k-points, 14 runs: 36 to 116 s each on 16 vCPUs (AMD EPYC).", "r²SCAN single point, in the main cell, 5 runs: 24 to 50 s each on 8 vCPUs (AMD EPYC).", "r²SCAN relaxation, in the large cell: 44 s on 32 vCPUs (AMD EPYC).", "r²SCAN relaxation, in the large cell, 4 runs: 5 to 8 s each on one H100."]}